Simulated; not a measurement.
{"series": "Selective deposition: Mo(C₆H₆)₂ [bis(benzene)molybdenum] on each surface", "what_changes": "the surface", "about": "These values are gathered from the members' own records, and the series may have further members that aren't given here. A pair of members is compared in the methods that have both. The methods disagree on it if two put it in opposite orders, each by more than any stated margin, and it's otherwise too close to tell if one is within that margin. Signs are counted likewise. A percentage is null where the mean size is within the margin. Agreement between methods doesn't show that they're right.", "quantities": [{"quantity": "the whole molecule's adsorption energy, in eV", "methods_and_checks": ["Plane-wave PAW DFT on slabs in the DFT code. Learned potentials proposed the structures, r²SCAN+rVV10 converged them, and any other method is a single point on those. Energies have no zero-point terms. The fastest of the searched reactions is taken for each member, by transition-state theory at 250 °C and 10 Pa, so its sort can change along the series. No rate can exceed the gas's collisions with a site. A star marks what is bound to the surface, and an amorphous face is one small patch, whose sites may not be typical. A product can fall back until its by-product leaves, or until a further step uses it up, which is assumed to take a second. An H atom that splits off an arriving molecule on a metal is assumed not to return. This method's transition states missed our check against measurements: r²SCAN+rVV10 put 18 of 19, mostly of small molecules on silicon and metals, lower against the gas than experiments do, and was off by 0.38 eV on average (76% of their mean size, or 3.7 decades in a rate at 250 °C), and rev-vdW-DF2 by 0.30 eV (59%). A second check judged r²SCAN+rVV10's mean errors by pass marks that we fixed beforehand. Its measurements are mostly of small molecules, and its desorptions mostly of weakly bound ones, near 200 K. The 55 free-energy barriers to desorption from metals were 22% off, mostly too high, which passes, but is no better than guessing one value for all (rev-vdW-DF2 was 30% off, mostly too low, and misses). Without Au and Ag r²SCAN+rVV10's error is 32%, which would miss. The 31 on bare oxides and graphite were 18% off, which passes (rev-vdW-DF2 was 29% off, and misses). The 20 prefactors of desorption were 1.5 decades off, mostly too high, which only just passes, but is no better than guessing one value for all. The 16 free-energy barriers to a first reaction on metals were 26% off, mostly too low, which misses (rev-vdW-DF2 was 26% off, mostly too low, and misses). The 14 free-energy barriers to a layer's decomposition on metals were 51% off, mostly too high, which misses, and is no better than guessing one value for all (rev-vdW-DF2 was 50% off, and misses). The worst was four times too high, in a perfect layer that left its fragments no free site, and 3 more layers gave no value. The 10 chances that a precursor reacts at a collision were 4.2 decades off, too high in 8, which misses, and is no better than guessing one value for all (rev-vdW-DF2 was 4.0 decades off, too high in 8, and misses). About half of those references are our estimates from the dose that saturates a face, whereas the calculation is for its best site. The 12 chances that H₂ or CH₄ reacts at a collision with a metal were 1.6 decades off, too high in 12, which passes (rev-vdW-DF2 was 1.0 decades off, too high in 10, and passes). The 43 full layers' densities were 27% off, which misses. On metals the outcome was right for 42 of 43 molecules that react on heating, and 18 of 27 that leave whole, which misses. Another 5 of its slowest cases hadn't ended. No rate was checked for a precursor of Mo, Ru or Hf, on a native oxide, or for any precursor on a layer. These are calculated steps on ideal slabs, and no forecast of whether or where a film grows, even where the methods agree. A rule that we built on such steps called 22 of 50 published cases of selective deposition rightly (44%), where always saying “no selectivity” gets 25."], "members": [{"member": "AlN(0001), with NH₂ on three in four of the top Al atoms and NH₃ on the rest", "r²SCAN+rVV10": -0.62, "rev-vdW-DF2": -0.52, "optB88-vdW": -0.7, "HSE06-D3(BJ)": -0.6}, {"member": "Cu₂O(100) with 5.6 bridging OH per nm² (a model of copper's native oxide)", "r²SCAN+rVV10": -0.98, "rev-vdW-DF2": -0.72, "optB88-vdW": -0.94, "HSE06-D3(BJ)": -1.05}, {"member": "Si(100)-(2×1), with one H on each dimer atom", "note": "Our H-terminated Si(100) is taken to keep all its H, but a dimer's loss of H₂ costs only 2.2 eV on average in r²SCAN+rVV10. So a hot face has some bare dimers, whose reactions are left out, and can outweigh those that are given.", "r²SCAN+rVV10": -0.59, "rev-vdW-DF2": -0.57, "optB88-vdW": -0.74, "HSE06-D3(BJ)": -0.71}, {"member": "TiN(111), with a full layer of O in the places of the next N, and H on one O in three", "note": "Our oxidised TiN ends in a closed, ordered layer, in which each O is bonded to three Ti, with no terminal OH or open Ti. In r²SCAN+rVV10 at 250 °C, eight inhibitors reacted 3 to 26 decades more slowly on it than on our amorphous TiO₂, so a real, disordered oxide on TiN may be far more reactive.", "r²SCAN+rVV10": -1.01, "rev-vdW-DF2": -0.89, "optB88-vdW": -1.11}, {"member": "a disordered RuO₂ layer on Ru(0001), with 3.8 OH per nm² (a model of ruthenium's native oxide)", "note": "The bound molecule is an ion, with a Bader charge of +0.9 e and no bond to the face. Its periodic images repel it, so a lone one would bind more strongly. The lowest pose, at -2.66 eV in r²SCAN+rVV10, has one of the molecule's own bonds open. It isn't taken as the bound molecule, as a reaction's path opens such a bond on its way. That can be easy, and a molecule that settles in that pose is held more firmly, and may face higher barriers, than is given. No result was reached for scission of its Mo–C₆H₆ bond, which might be fast. No result was reached for addition of the face's O–H to its C₆H₆ ligand and its Mo, which might be fast.", "r²SCAN+rVV10": -2.12, "optB88-vdW": -2.0}, {"member": "amorphous Al₂O₃ with 7.2 OH per nm²", "r²SCAN+rVV10": -0.92, "rev-vdW-DF2": -0.8, "optB88-vdW": -1.04, "HSE06-D3(BJ)": -1.03, "ωB97M-V": -1.0}, {"member": "amorphous HfO₂ with 6.7 OH per nm²", "r²SCAN+rVV10": -1.17, "optB88-vdW": -1.24, "ωB97M-V": -1.28}, {"member": "amorphous MoO₃ with 4.1 OH per nm² (a model of molybdenum's native oxide)", "note": "In r²SCAN+rVV10 both the bound molecule and the face have gained spin, so an electron has probably moved between them, and the binding includes that. The bound molecule is an ion, with a Bader charge of +1.0 e and no bond to the face. D3's coefficients for Mo switch near these structures, by a step of about 0.18 eV for each such atom, so HSE06-D3(BJ)'s values are less sure. ", "r²SCAN+rVV10": -2.83, "optB88-vdW": -2.77, "HSE06-D3(BJ)": -3.12}, {"member": "amorphous SiO₂ with 4.1 OH per nm²", "r²SCAN+rVV10": -1.07, "rev-vdW-DF2": -0.94, "optB88-vdW": -1.21, "HSE06-D3(BJ)": -1.13, "ωB97M-V": -1.14}, {"member": "amorphous Si₃N₄ with 4.3 NH₂ and 4.3 NH per nm²", "rev-vdW-DF2": -0.71, "optB88-vdW": -0.92, "HSE06-D3(BJ)": -0.93, "ωB97M-V": -0.94}, {"member": "amorphous Ta₂O₅ with 4.7 OH per nm²", "r²SCAN+rVV10": -1.2, "rev-vdW-DF2": -0.99, "optB88-vdW": -1.3, "HSE06-D3(BJ)": -1.37}, {"member": "amorphous WO₃ with 4.1 OH per nm² (a model of tungsten's native oxide)", "note": "In r²SCAN+rVV10 both the bound molecule and the face have gained spin, so an electron has probably moved between them, and the binding includes that. The bound molecule is an ion, with a Bader charge of +0.8 e and no bond to the face. D3's coefficients for W switch near these structures, by a step of about 0.13 eV for each such atom, so HSE06-D3(BJ)'s values are less sure. ", "r²SCAN+rVV10": -1.5, "rev-vdW-DF2": -1.26, "optB88-vdW": -1.57, "HSE06-D3(BJ)": -1.41}, {"member": "bare C54-TiSi₂(001)", "note": "The lowest pose, at -2.43 eV in r²SCAN+rVV10, has one of the molecule's own bonds open. It isn't taken as the bound molecule, as a reaction's path opens such a bond on its way. That can be easy, and a molecule that settles in that pose is held more firmly, and may face higher barriers, than is given.", "r²SCAN+rVV10": -0.94, "rev-vdW-DF2": -0.87, "optB88-vdW": -0.96}, {"member": "bare TiN(100)", "rev-vdW-DF2": -0.72, "optB88-vdW": -0.88}, {"member": "hydroxylated monoclinic ZrO₂(-111), with 4.5 bridging OH per nm²", "r²SCAN+rVV10": -0.92, "rev-vdW-DF2": -0.74, "optB88-vdW": -0.94, "ωB97M-V": -0.99}, {"member": "methylated amorphous SiO₂ (a model of SiOCH), with 2.8 Si–CH₃ and 1.4 OH per nm²", "r²SCAN+rVV10": -0.76, "rev-vdW-DF2": -0.67, "optB88-vdW": -0.88, "ωB97M-V": -0.82}, {"member": "wurtzite CoO(0001) with 5.7 bridging OH per nm² (a model of cobalt's native oxide)", "note": "On the cobalt oxide, rev-vdW-DF2 and optB88-vdW nearly close the slab's gap (to 0.1 and 0.2 eV, against 0.9 in r²SCAN+rVV10 and 2.6 in HSE06-D3(BJ)), so their values there deserve less trust. For two layers' loss by heat they put the products 0.4 to 1.1 eV (18 to 36%) below r²SCAN+rVV10's, where HSE06-D3(BJ) put them 0.3 eV above.", "r²SCAN+rVV10": -0.82, "rev-vdW-DF2": -0.66, "optB88-vdW": -0.87, "HSE06-D3(BJ)": -0.78}, {"member": "β-Si₃N₄(0001) with 6.0 OH and 6.0 NH per nm²", "r²SCAN+rVV10": -0.71, "rev-vdW-DF2": -0.6, "optB88-vdW": -0.8, "HSE06-D3(BJ)": -0.76, "ωB97M-V": -0.8}]}, {"quantity": "the energy of the fastest reaction's top, from the reactants, in eV"}, {"quantity": "the fastest reaction's barrier from the bound molecule, in eV"}, {"quantity": "the fastest reaction's effective free-energy barrier G at 250 °C and 10 Pa, in eV, such that its rate for a site is (kT/h) exp(−G/kT)"}]}